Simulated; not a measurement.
{"formula": "ZrSnSb", "space_group": "Fddd", "property": "plasma frequency and Fermi velocity", "method": {"name": "r²SCAN", "program": "The DFT code and BoltzTraP2 26.3.1", "known_error": "In our tests on 28 metals, its plasma frequencies missed the measured ones by 13% in the median and were mostly too high, most of all in the magnets Fe and FeSn, at 1.7 and 2.6 times the measured."}, "notes": ["BoltzTraP2 interpolated the bands from 147 irreducible k-points. The sums over the Fermi surface are at 300 K, without spin–orbit coupling. The plasma frequency is Drude's, unscreened. All electrons are taken to have one mean free path λ, which isn't calculated. Correlations that make electrons heavier are left out."], "caution": "The crystal's structure or ground state is in some doubt; see the notes after the results.", "values": {"plasma_frequency_eV": 3.08, "rms_fermi_velocity_1e5_m_per_s": 4.37, "resistivity_times_mean_free_path_1e-16_ohm_m2": 24.8, "lowest_plasma_frequency_eV": 2.53, "highest_plasma_frequency_eV": 3.4, "resistivity_times_mean_free_path_along_best_axis_1e-16_ohm_m2": 20.3, "resistivity_times_mean_free_path_along_worst_axis_1e-16_ohm_m2": 36.6}, "structure": {"origin_choice": 2, "cell": {"a": 5.65, "b": 10.434, "c": 20.175}, "sites": [["Zr", "16g", 0.125, 0.125, 0.2503], ["Sn", "16f", 0.125, 0.2947, 0.125], ["Sb", "16g", 0.125, 0.125, 0.5516]], "relaxed_in": "r²SCAN", "starting_structure": "a calculated one from the Alexandria database"}, "ground_state": {"method": "r²SCAN", "program": "dft", "energy_above_hull_meV_per_atom": 120, "magnetic_order": "none"}, "notes_on_the_results": {"notes": ["The plasma frequency is 3.40 eV along a, 3.25 along b and 2.53 along c, with a root mean square of 3.08. On their own k-mesh, these sums have 0.47 states per eV and atom at the Fermi level.", "The resistivity times λ is 20.3 × 10⁻¹⁶ Ω m² along b, 22.7 along a and 36.6 along c, with a harmonic mean of 24.8.", "The remaining notes are on the crystal's structure and ground state.", "Another structure of this formula, one built by analogy with a form of ZrGeSb, in space group P4/nmm, lies 118 meV per atom below the crystal."]}, "run_times": {"this_property": ["r²SCAN single point with band energies, 3 runs (12 atoms, 160 k-points): from 17 s (bands at 65 k-points) to 66 s (bands at 320 k-points) on 16 vCPUs (Intel Xeon), summing to 1.7 min.", "BoltzTraP2, band interpolation and Boltzmann transport, 2 runs (12 atoms, 6 bands): 4 s (65 irreducible k-points) and 5 s (147 irreducible k-points) on 4 vCPUs (AMD EPYC).", "Together these used 28 vCPU-minutes."]}}